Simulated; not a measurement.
{"formula": "WO2", "space_group": "P2_1/c", "property": "relaxed structure and ground state", "method": {"name": "AM05", "program": "VASP 6.6.1", "in_general": "The crystal is relaxed with density functional theory in VASP, a plane-wave PAW code, using AM05, a GGA functional, with spin. DFT starts from a learned potential's guess (PET-MAD or PET-OMat) where that lies near the starting structure, and from the starting structure too where the guess goes far. A few collinear magnetic orders are tried wherever a moment survives, and the relaxation keeps the starting symmetry unless such an order lowers it. All this is at 0 K, for perfectly ordered crystals, without zero-point energy, spin–orbit coupling, a Hubbard U or long-range dispersion forces. VASP gives the energies, forces and stresses, and our own optimiser moves the atoms and the cell, with the stress corrected for the finite cutoff."}, "values": {"volume_Å3_per_atom": 11.01, "density_g_per_cm3": 10.85, "band_gap_eV": 0.0, "magnetic_order": "none"}, "structure": {"cell": {"a": 5.566, "b": 4.896, "c": 5.654, "beta": 120.95}, "sites": [["W", "4e", 0.2307, 0.006, 0.2175], ["O", "4e", 0.1122, 0.721, 0.3792], ["O", "4e", 0.3911, 0.2004, 0.5933]], "relaxed_in": "AM05", "starting_structure": "a guess that was made from an entry of the Crystallography Open Database, and that a learned potential may have relaxed", "before_relaxation": {"space_group": "P2_1/c", "cell": {"a": 5.564, "b": 4.899, "c": 5.664, "beta": 120.44}, "sites": [["W", "4e", 0.2309, 0.0088, 0.2162], ["O", "4e", 0.1138, 0.7212, 0.3793], ["O", "4e", 0.3901, 0.1981, 0.5916]]}}, "notes_on_the_results": {"notes": ["Relaxed WO₂: space group P2_1/c, 12 atoms in the primitive cell, 11.01 Å³ per atom, 10.85 g/cm³", "Neighbours: W has 6 O at 1.96 to 2.07 Å and 1 W at 2.48 Å [WO₆ octahedron, angles 83 to 103°]. O1 has 3 W (1 at 1.96, 1 at 1.99 and 1 at 2.01 Å). O2 has 3 W (1 at 2.00 and 2 at 2.07 Å).", "Elemental O couldn't be calculated in AM05, so there is no formation energy.", "Magnetism: no moments. No lower state came from starting with parallel or opposed spins.", "Band gap (AM05): none, so it is a metal. Its electrons could fill whole bands, but these overlap the next by at least 0.94 eV. The density of states at the Fermi level, averaged over about 0.1 eV, is 0.14 per eV per atom."]}, "run_times": {"this_calculation": ["The learned potential PET-MAD, first guess at the structure, which DFT may not use (12 atoms): 10 s on 4 vCPUs (Intel Xeon).", "VASP, AM05 single point, 8 runs (12 atoms): from 23 s (96 k-points, light settings) to 98 s (336 k-points) on 16 vCPUs, summing to 7.7 min.", "VASP, AM05 single point, 2 runs (24 atoms, 48 k-points, spin-polarised, light settings): 2.1 to 2.2 min each on 32 vCPUs.", "The learned potential PET-OMat, finite-difference Hessian to precondition DFT's relaxation, 2 runs (12 atoms): 7 to 12 s each on 4 vCPUs (Intel Xeon).", "VASP, AM05 relaxation, 2 runs (12 atoms): 3.8 min (144 k-points, 6 steps) and 3.8 min (336 k-points, 3 steps) on 16 vCPUs.", "VASP, AM05 single point with band energies (12 atoms, 320 k-points, bands at 281 k-points): 4.0 min on 16 vCPUs (Intel Xeon).", "Together these used 7.5 vCPU-hours."]}}